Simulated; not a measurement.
{"formula": "Tl4PbCl6", "space_group": "R-3c", "property": "electric field gradients and quadrupole couplings", "method": {"name": "r²SCAN+rVV10", "program": "dft", "known_error": "In our tests on 74 crystals, 83 quadrupole couplings of various elements lay typically 10% from the measured ones, and within 25% four times in five, though small ones can be far off."}, "notes": ["The gradients are for atoms at rest. Vzz is the tensor's principal value of largest size. A coupling is the size of eQVzz/h, for the isotope's tabulated quadrupole moment Q (Stone, IAEA, INDC(NDS)-0833, 2021). A site's number counts its element's sites in the structure's order.", "Spin–orbit coupling is left out, which can move the gradients at and beside Tl and Pb. In our tests it moved some heavy elements' by next to nothing, and Bi's in Bi₂Se₃ by over half.", "We haven't compared a gradient at Tl1, Tl2 and Pb with measurement, so the known error doesn't cover it.", "The remaining notes are on the crystal's structure and ground state.", "Without spin–orbit coupling, the gap in r²SCAN+rVV10 of a halide of Tl or Pb is typically about 10% too narrow.", "With spin–orbit coupling a gap in r²SCAN+rVV10 is usually too narrow, so it needn't be nearer the real one than the gap without."], "caution": "The crystal's structure or ground state is in some doubt; see the notes after the results.", "structure": {"cell": {"a": 12.336, "c": 15.294}, "sites": [["Tl", "6a", 0, 0, 0.25], ["Tl", "18e", 0.3751, 0, 0.25], ["Pb", "6b", 0, 0, 0], ["Cl", "36f", 0.0345, 0.2034, 0.391]], "relaxed_in": "r²SCAN+rVV10", "starting_structure": "a calculated one from the Alexandria database"}, "values": {"sites": {"Tl1": {"Vzz_1e21_V_per_m2": -7.06, "asymmetry": 0.0}, "Tl2": {"Vzz_1e21_V_per_m2": -1.65, "asymmetry": 0.26}, "Pb": {"Vzz_1e21_V_per_m2": -0.86, "asymmetry": 0.0}, "Cl": {"Vzz_1e21_V_per_m2": 3.72, "asymmetry": 0.49, "Vzz_axis": "along its bonds to Pb and Tl", "isotope": "35Cl", "quadrupole_coupling_size_MHz": 7.36, "highest_NQR_line_MHz": 3.82}}}, "ground_state": {"method": "r²SCAN+rVV10", "program": "dft", "energy_above_hull_meV_per_atom": 36, "magnetic_order": "none"}, "notes_on_the_results": {"notes": ["By Löwdin's projections, Cl's p orbital along the axis of Vzz holds 1.76 electrons, and the two across it 1.84 each on average. These counts move charge from anions to cations, so they compare only between sites with like neighbours, and to about 0.03 electron. In our tests an imbalance of under 0.2 electron followed the gradient poorly.", "The remaining notes are on the crystal's structure and ground state.", "Another structure of this formula, one built by analogy in space group Pbam, lies 10 meV per atom below the crystal."]}, "run_times": {"this_property": ["r²SCAN+rVV10 single point with electric field gradients (22 atoms, 54 k-points): 11 s on 16 vCPUs (Intel Xeon).", "r²SCAN+rVV10 single point (22 atoms, 54 k-points): 17 s on 16 vCPUs (Intel Xeon).", "Together these used 7.5 vCPU-minutes."]}}